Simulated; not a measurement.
{"title": "The resistivity that dilute Sb adds to Ag", "method": "Plane-wave PAW DFT in our DFT code, at 570 eV with a Fermi–Dirac smearing of 0.1 eV. In a small cell of 64 sites, r²SCAN relaxed each defect from one or more shaken starts with no symmetry, and the lowest end was searched for lower electronic and magnetic states in each functional but LAK, which is run without spin, and only where r²SCAN finds no moment. A moment that gains under 0.01 eV is dropped. That form, and up to two within 0.2 eV of it, were then relaxed with their symmetry held in a large cell of 216 sites at the crystal's own lattice, which chose between them. The resistivity is that of a lone defect in the infinite metal, to all orders in the large cell's self-consistent potential (on 4×4×4 k-points), and is averaged over its equivalent sites and orientations. One at.% is one defect for each 100 of the crystal's atoms. PBEsol, RPBE and LAK take the same structure, scaled to their own volume of the crystal. It's the cold, dilute limit, with no phonons, clusters or Kondo effect, and with no spin–orbit coupling unless that is named.", "our tests": "In our r²SCAN tests on about ten symmetric defects in six good metals, a denser mesh or a smearing of 0.04 eV changed the resistivity by at most 2%, and a cell of half the size by at most 4% (or 5% for one very weak scatterer). On 28 impurities' places, about twice as many fresh starts of the same kinds found nothing lower by more than about 0.01 eV, but other kinds of start often did. The functionals' spread is no bound on the error. Where H, B, C, N, O, F, P, S, Cl or Ar stands for a host atom, it was also searched from farther off that site. That found a lower form or pair at about one site in five, as their records say. Other guests had that search only in a few roomy hosts. About 600 of the searched sites also had a wider search in VASP, which led to a still lower form or pair at about 4% of them, so some of the rest probably have one too.", "lab check": "This method passed its lab check on elemental metals. The main method differed from the measured residual resistivities of 67 solutes and vacancies, in 12 elemental metals, by 30% on average, where our limit for passing is 35%. The 6 vacancies were off by a factor of 1.6 on average (5 too high), and the 12 solutes in cobalt by a factor of 1.6 on average (11 too low). The worst was a magnetic solute, too low by a factor of 4.9 in r²SCAN, but within a quarter in three other functionals. The main method differed from 6 less certain values, among them Ru's only two, by a factor of 2.3 on average. We found no measurement for Rh, Ir or a compound.", "host": {"formula": "Ag", "structure": "fcc", "space group": "Fm-3m (225)", "a, b and c in r²SCAN, Å": [4.105, 4.105, 4.105]}, "defects": [{"defect": "Sb on the Ag site", "the added resistivity in the dilute limit, in µΩ·cm per at.%, as a mean over directions": {"r²SCAN": 7.15, "PBEsol": 6.71, "RPBE": 7.32, "LAK": 8.07}, "the methods' range, as % of their mean": 19, "that resistivity from the small cell, in r²SCAN": {"relaxed": 7.28, "with the host's atoms left on their sites": 7.34}, "the relaxed defect, in r²SCAN": {"nearest atoms' distances from it, Å (and those of their sites in the perfect crystal)": ["12 Ag at 2.96 (2.90)"], "largest move of a host atom, Å": 0.06, "swelling of the crystal at a fixed number of sites, Å³, from the stress": 8.9, "Bader charge, e": 0.02}, "search": {"starts": 1}}], "series": ["The resistivity of Sb in place of an atom in conductors for wiring", "The resistivity of foreign atoms on the Ag site of Ag"], "structures, in r²SCAN": {"crystal": {"primitive vectors, Å": [[0.0, 2.0523, 2.0523], [2.0523, 0.0, 2.0523], [2.0523, 2.0523, 0.0]], "atoms, Å": ["Ag 0 0 0"], "supercell, in primitive vectors": [[6, 0, 0], [0, 6, 0], [0, 0, 6]]}, "Sb on the Ag site": {"place in the crystal, Å": [0.0, 0.0, 0.0], "nearest atoms, from there": ["Sb 0 0 0", "Ag 2.094 2.094 0", "Ag -2.094 -2.094 0", "Ag 2.094 0 2.094", "Ag 0 -2.094 2.094", "Ag -2.094 0 -2.094", "Ag 0 2.094 -2.094", "Ag 0 2.094 2.094", "Ag -2.094 0 2.094", "Ag -2.094 2.094 0", "Ag 0 -2.094 -2.094", "Ag 2.094 0 -2.094", "Ag 2.094 -2.094 0", "Ag 0 0 4.129", "Ag 0 4.129 0", "Ag -4.129 0 0", "Ag 4.129 0 0", "Ag 0 -4.129 0", "Ag 0 0 -4.129"]}}, "run_times": ["r²SCAN relaxation of the perfect crystal in our DFT code (1 atoms): 7 s on 8 vCPUs (AMD EPYC).", "r²SCAN relaxations from several starts, without symmetry, in our DFT code (64 atoms): 687 s on 16 vCPUs (Intel Xeon 6975P-C).", "r²SCAN search for lower electronic states in our DFT code (64 atoms): 483 s on 16 vCPUs (AMD EPYC 9755).", "PBEsol stresses of the perfect crystal, for its volume, in our DFT code (1 atoms): 8 s on 8 vCPUs (AMD EPYC).", "PBEsol search for lower electronic states in our DFT code (64 atoms): 94 s on 16 vCPUs (AMD EPYC 9R45).", "RPBE stresses of the perfect crystal, for its volume, in our DFT code (1 atoms): 8 s on 8 vCPUs (AMD EPYC).", "RPBE search for lower electronic states in our DFT code (64 atoms): 298 s on 16 vCPUs (AMD EPYC 9755).", "r²SCAN relaxation in our DFT code (216 atoms): 284 s on 16 vCPUs (AMD EPYC 9755).", "r²SCAN residual resistivity in our DFT code, in which at least one calculation stopped for want of memory: 800 s on 16 vCPUs (AMD EPYC 9755).", "r²SCAN residual resistivity in our DFT code (216 atoms): 31 s on one H100.", "PBEsol residual resistivity in our DFT code (216 atoms): 602 s on 16 vCPUs (AMD EPYC 9755).", "RPBE residual resistivity in our DFT code (216 atoms): 584 s on 16 vCPUs (Intel Xeon 6975P-C).", "LAK stresses of the perfect crystal, for its volume, in our DFT code (1 atoms): 7 s on 8 vCPUs (AMD EPYC).", "LAK residual resistivity in our DFT code, in which at least one calculation stopped for want of memory: 387 s on 16 vCPUs (AMD EPYC 9755).", "LAK residual resistivity in our DFT code (216 atoms): 36 s on one H100.", "r²SCAN residual resistivity in our DFT code, 2 runs (64 atoms): 53 to 65 s each on 16 vCPUs (Intel Xeon 6975P-C).", "r²SCAN single point on the perfect supercell in our DFT code, 2 runs (64 to 216 atoms): 25 to 53 s each on 16 vCPUs (AMD EPYC, Intel Xeon).", "PBEsol single point on the perfect supercell in our DFT code (216 atoms): 50 s on 16 vCPUs (AMD EPYC).", "RPBE single point on the perfect supercell in our DFT code (216 atoms): 50 s on 16 vCPUs (AMD EPYC).", "r²SCAN stresses of the perfect crystal, for its volume, in our DFT code (1 atoms): 6 s on 8 vCPUs (AMD EPYC)."]}